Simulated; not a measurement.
{"formula": "Mo2SeS3", "space_group": "P3m1", "property": "point defect", "of": {"defect": "Se on Mo's site", "site": ["Mo", "1b", "1/3", "2/3", 0.4899]}, "method": {"name": "DD-RSH-CAM supercell at one k-point, with the atoms held where r²SCAN+rVV10 left them after a search in PBEsol, and corrected for its size", "program": "VASP 6.6.1, with our DFT code for the band gap and the permittivities, and pydefect 0.10.1 for the correction", "known_error": "This sort of defect wasn't checked systematically, but donors' levels deeper than 0.1 eV were 0.4 eV from measured ones on average, and anion vacancies' 0.2 eV."}, "notes": ["Charges from +2 to −2 were calculated, in a supercell of 54 atoms whose images lie 9.6 Å apart. There, at one mean-value k-point, away from Γ, VASP relaxed 18 defect structures with PBEsol, and then, with r²SCAN+rVV10, the best at each charge that the defect held. A relaxation stops, often at its first step in the second functional, once it is predicted to gain under 4 meV more in the first or 8 meV in the second, and that gain is counted. One that runs out of steps may have up to 50 meV left. The size correction (after Kumagai and Oba) uses a static permittivity of 6.1 to 15.4 by axis. Of two sites it is on the one that is lowest at a charge of +2, by 0.11 eV in PBEsol. Its other charges were started only there, and on another site its levels may differ.", "VASP then ran DD-RSH-CAM on four of the defect's structures and on the perfect cell, with the atoms held. Those are the states that were stable in r²SCAN or might become so, and the hybrid hasn't tested any other charge. The valence-band top is the perfect cell's highest level, moved by r²SCAN's step from its k-point to the true top, and the gap of 1.2 eV is DD-RSH-CAM's by our DFT code. DD-RSH-CAM's share of exact exchange falls from 100% at short range to 8% at long range, which is the inverse of the crystal's electronic permittivity, and is half way between at 0.3 Å. Where a band edge is made of d levels whose shell isn't full, DD-RSH-CAM's gap can be far too wide: by 1 to 3 eV in the monoxides from MnO to NiO (Liu et al., 2020, J. Phys.: Condens. Matter 32, 015502). In our tests it is 0.7 eV too wide in TiO₂, whose shell is empty, and in LiCoO₂, whose cobalt has no moment, it is 6.5 eV where HSE06 gives 4.2.", "Only the nearest neighbours are listed, so longer bonds may be left out."], "caution": "Some of these results are doubtful; see the notes after them.", "structure": {"cell": {"a": 3.205, "c": 12.595}, "sites": [["Mo", "1a", 0, 0, 0], ["Mo", "1b", "1/3", "2/3", 0.4899], ["Se", "1a", 0, 0, 0.6252], ["S", "1a", 0, 0, 0.3682], ["S", "1b", "1/3", "2/3", 0.1228], ["S", "1b", "1/3", "2/3", 0.8773]], "relaxed_in": "r²SCAN+rVV10", "starting_structure": "a calculated one from the Materials Project"}, "values": {"host_band_gap_eV": 1.2, "stable_charges": [1, 0, -1], "transition_levels": [{"charges": "+1/0", "above_valence_band_eV": 0.08, "below_conduction_band_eV": 1.12}, {"charges": "0/-1", "above_valence_band_eV": 0.81, "below_conduction_band_eV": 0.39}]}, "ground_state": {"method": "r²SCAN+rVV10", "program": "our DFT code", "energy_above_hull_meV_per_atom": 7, "magnetic_order": "none"}, "notes_on_the_results": {"notes": ["As the Fermi level rises through the gap, the defect's charge goes from +1 to 0, then −1. (+1/0) lies 0.08 eV above the valence-band top and 1.12 eV below the conduction-band bottom. (0/−1) lies 0.81 eV above the valence-band top and 0.39 eV below the conduction-band bottom.", "Counting from the valence-band top, the study from r²SCAN+rVV10's energies, in HSE06's gap of 1.2 eV, has (+1/0) at 0.11 eV; (0/−1) at 0.77 eV. That puts (+1/0) 1.06 eV and (0/−1) 0.40 eV below HSE06's conduction-band bottom.", "At a charge of +1, with one unpaired electron and 61% of the atoms' spin on three Mo, it has 3 S at 2.34 to 2.79 Å, 2 Se at 2.53 Å and 2 Mo at 2.70 Å, where Mo had 3 S at 2.40 Å and 3 Se at 2.52 Å, and lies 0.7 Å off the site. At a charge of 0, it has 3 S at 2.37 to 2.80 Å, 2 Se at 2.52 Å and 2 Mo at 2.70 Å, where Mo had 3 S at 2.40 Å and 3 Se at 2.52 Å, and lies 0.7 Å off the site. At a charge of −1, with one unpaired electron and 63% of the atoms' spin on two Mo, it has 2 S at 2.36 Å, 2 Se at 2.53 Å and 2 Mo at 2.72 Å, where Mo had 3 S at 2.40 Å and 3 Se at 2.52 Å, and lies 0.6 Å off the site.", "The level (+1/0) lies so near the valence-band top that the charge +1 may not be stable.", "The remaining notes are on the crystal's structure and ground state.", "An estimate puts this formula's other structure higher. It rests on a stored DFT result in our DFT code's r²SCAN, shifted by a fit to the scale of our DFT code's r²SCAN+rVV10. Only the shift depends on a structure that a learned potential relaxed.", "At its size, the gap in r²SCAN+rVV10 is typically 20 to 40% too narrow, by our tests, and can be under half the real one."]}, "run_times": {"this_property": ["Our DFT code, r²SCAN DFPT permittivity and Born charges with their ground state (6 atoms, 225 k-points, 225-point k-mesh for the density and further k-points of its own for the field's response): 22 s on 4 vCPUs (AMD EPYC 9R45).", "Our DFT code, RPA@r²SCAN dielectric matrix at one q-point with its ground state (6 atoms, 9 k-points, 1,006 empty bands, 150 eV screening cutoff): 18 s on 16 vCPUs (AMD EPYC).", "Our DFT code, DD-RSH-CAM single point, 2 runs (6 atoms, 225 k-points): 43 to 56 s each on 16 vCPUs (AMD EPYC).", "Our DFT code, DD-RSH-CAM's screened stand-in single point with band energies (6 atoms, 225 k-points, bands at 1 k-point): 61 s on 16 vCPUs (AMD EPYC).", "Our DFT code, r²SCAN single point, 2 runs (6 atoms): 5 s (98 k-points) and 9 s (432 k-points) on 4 vCPUs (Intel Xeon).", "Our DFT code, r²SCAN single point with band energies, 3 runs (6 atoms, 225 k-points): from 6 s (bands at 4 k-points) to 17 s (bands at 179 k-points) on 4 vCPUs, summing to 31 s.", "Our DFT code, HSE06 single point with band energies (6 atoms, 225 k-points, bands at 2 k-points): 55 s on 16 vCPUs (AMD EPYC).", "Our DFT code, HSE06 single point (6 atoms, 225 k-points): 40 s on 16 vCPUs (AMD EPYC).", "Our DFT code, r²SCAN DFPT Γ-point phonons, permittivity and Born charges with their ground state (6 atoms, 225 k-points, 225-point k-mesh for the density and further k-points of its own for the field's response): 19 s on 16 vCPUs (AMD EPYC).", "pydefect, finite-size charge corrections, 19 runs: 2 to 3 s each on 4 vCPUs (AMD EPYC), summing to 44 s.", "Its runs, timed or not, include those on the perfect crystal, and the semilocal search for the defect's structures."]}}